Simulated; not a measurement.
{"material": "amorphous SiO₂/largely crystalline HfO₂ with an oxide layer of 75% Ce and 25% Dy", "family": "dipole layers between amorphous silica and largely crystalline hafnia", "design": {"dopant": "Ce", "codopant": "Dy", "share": 25}, "added_cations_1e14_per_cm2": {"Ce": 5.44, "Dy": 1.81}, "method": "Learned potentials made this structure. NEP89 quenched the two films, and PET-MAD relaxed them, and then, with every mass set to 25 u, melted the middle of the stack at 5000 K, held it at 3200 K for 4.5 ps, cooled it to 1400 K in 9 ps and then to 100 K, and relaxed it. r²SCAN in our DFT code at 500 eV (PAW, Γ point, dipole correction) then relaxed it for up to 12 steps, towards 0.12 eV/Å. Atoms tagged 0 stayed where the potentials put them, and those tagged 2 moved as one body. The undoped stacks' and crystalline oxides' values were calculated beforehand in our DFT code, with the same PAW files. A threshold shift is the vacuum step of a blank, which is the same stack with a layer of HfO₂, less this stack's. The learned potential is poor for open 4f shells, so it melted Y in place of Dy, and only the DFT relaxation tells the two apart. There Dy is trivalent, with its 4f electrons held in the core, so their levels are left out of the gap.", "check_against_measurements": "This method missed its check: for six elements, differences between mean shifts were 0.32 V off, where 0.25 was allowed and predicting no change gives 0.44. That supports a large change's direction, and not its size. The other quantities are unchecked. No measured shift was compared for Ce. Measured with Dy alone, in other stacks: about −0.25 V from a 1 nm cap, of which an unknown share reached the interface (Van Elshocht et al., Journal of Vacuum Science and Technology B 27, 209, 2009).", "limits": "There is no silicon channel, gate metal or fixed charge, and the layer was put at the interface by hand. The potentials have no explicit long-range electrostatics. PET-MAD's energies favour large dipoles more than r²SCAN's do, so it probably exaggerates differences between layers. The slab's free faces can set its gap. The melt's height is fixed by an assumed volume for each oxide, which the added thickness mostly repeats.", "note": "This is one small glass. Its step scatters from glass to glass by 0.6 to 1.2 V, depending on the layer, so only the mean of many is a prediction. A state's shares are as our DFT code divides it among the atoms, and another division would give other shares.", "caution": "Some of these results are doubtful; see the notes after them.", "zero_of_the_shifts": "The blank only adds HfO₂ to HfO₂, which should shift nothing, yet its vacuum step lies 0.26 ± 0.05 V from that of the stack with no layer, for an unknown cause. So the zero of these shifts is unsure by about that much, and those from the blank were mostly more negative than the measured ones.", "threshold_shift_of_all_cells_V": {"mean": -0.391, "standard_error": 0.057, "cells": 126, "mean_from_the_stack_with_no_layer": -0.13}, "r2SCAN": {"vacuum_step_hafnia_less_silica_eV": -0.289, "slab_gap_eV": 1.673, "highest_filled_state_shares": {"Si": 0.0, "O": 0.95, "Hf": 0.05, "Ce": 0.0, "Dy": 0.0}, "lowest_empty_state_shares": {"Si": 0.0, "O": 0.03, "Hf": 0.0, "Ce": 0.97, "Dy": 0.0}, "threshold_shift_V": -0.108, "largest_force_left_eV_per_angstrom": 0.105, "dopants": {"Ce": {"effective_coordination_number": 5.73, "oxygen_bond_angstrom": 2.283, "share_of_its_oxygens_on_Si": 0.24, "share_of_its_oxygens_on_Hf": 0.72}, "Dy": {"effective_coordination_number": 5.62, "oxygen_bond_angstrom": 2.287, "share_of_its_oxygens_on_Si": 0.46, "share_of_its_oxygens_on_Hf": 0.54}}, "Si_O_Si_bridges": 43, "oxygens_on_one_Si": 11, "O_O_bonds": 0}, "structure_from_the_learned_potentials": {"cell_angstrom": [10.5, 10.5, 30.0], "elements": "Si O O Si Si Si Si O O Si Si O Si O O O O O O Si O O Si O O O O Si O Si O Si O O O O O O Si O O O Si O Si O Si Si O Si O Si Si O O Si O O O O O O O Si O Si O O O O O O O O O O Hf O O O O O O Hf Hf O Hf Hf Hf Hf O Hf O O Hf Hf Hf O O O O O O Hf Hf O O O O O O O Hf O O Hf O O O O O Hf O Hf O O O O O O O Hf O Hf O Hf Hf O O O Hf O Hf Hf O Ce O O Dy O Ce Ce Dy O O O O O O O O Ce Ce Ce O O O", "tags": "11100111110010101000110110011010100010101011100001110010100110110111010111121121121111111211121121112122112111212211122121112212122112112111221111111111111111111111111", "positions_angstrom": [[9.155, 0.575, 13.107], [3.069, 4.674, 10.449], [3.537, 8.503, 12.334], [3.596, 3.694, 6.407], [5.059, 10.08, 8.227], [6.175, 4.245, 11.889], [2.058, 8.253, 15.283], [9.976, 10.175, 12.038], [10.216, 4.158, 13.89], [2.103, 7.785, 12.391], [6.963, 6.134, 7.994], [6.933, 4.547, 8.285], [0.546, 9.879, 10.881], [4.485, 0.013, 5.017], [5.813, 5.74, 11.389], [4.47, 0.942, 7.531], [1.91, 0.281, 10.931], [0.477, 1.61, 7.674], [4.698, 9.013, 7.079], [1.615, 8.083, 6.866], [1.368, 8.07, 13.803], [10.274, 6.182, 9.078], [4.222, 6.594, 6.36], [8.484, 6.057, 11.168], [9.165, 3.949, 9.695], [10.227, 4.294, 7.016], [6.672, 10.283, 8.394], [4.963, 9.239, 12.115], [1.782, 3.411, 12.358], [5.058, 1.201, 6.014], [7.06, 4.434, 13.28], [3.952, 9.093, 5.615], [10.219, 10.312, 9.538], [4.401, 7.62, 5.079], [2.312, 8.982, 5.657], [0.42, 6.954, 6.794], [1.12, 8.345, 11.19], [8.428, 6.353, 7.292], [3.035, 3.562, 9.265], [5.656, 6.439, 7.102], [7.407, 7.473, 12.693], [4.059, 3.789, 7.955], [3.428, 0.608, 10.49], [3.412, 2.106, 9.888], [7.678, 3.47, 9.24], [4.502, 2.638, 5.563], [7.608, 0.792, 7.495], [0.862, 3.185, 7.491], [8.03, 2.126, 8.366], [6.817, 7.025, 11.094], [6.385, 9.311, 16.169], [9.657, 5.362, 10.302], [9.959, 5.845, 7.533], [2.048, 3.235, 6.391], [4.926, 5.446, 17.141], [10.395, 0.1, 7.928], [6.964, 6.98, 9.393], [1.39, 3.783, 8.918], [3.802, 5.15, 5.759], [4.042, 9.974, 9.48], [4.493, 0.336, 11.728], [8.996, 0.065, 7.066], [10.342, 1.658, 13.575], [1.936, 4.846, 11.599], [0.916, 9.347, 7.667], [0.796, 2.989, 13.589], [6.848, 3.398, 10.625], [5.825, 8.404, 11.047], [6.688, 1.162, 6.179], [0.372, 5.211, 11.337], [2.917, 7.122, 7.275], [8.306, 4.999, 15.877], [4.014, 10.482, 21.013], [4.009, 2.046, 17.858], [1.759, 7.918, 20.445], [6.814, 0.287, 24.983], [7.83, 3.108, 19.231], [7.437, 9.985, 18.788], [8.744, 6.064, 23.343], [6.326, 3.439, 17.561], [1.82, 10.242, 18.248], [10.008, 4.023, 22.602], [4.751, 10.238, 18.591], [6.01, 10.168, 20.193], [0.871, 4.341, 18.484], [1.487, 2.264, 18.549], [3.603, 7.082, 20.057], [6.973, 5.996, 20.117], [0.209, 2.389, 21.573], [5.341, 5.864, 23.853], [9.209, 7.397, 21.097], [5.617, 2.344, 21.975], [7.851, 1.373, 12.577], [3.654, 9.455, 23.811], [8.577, 8.475, 19.267], [10.4, 5.869, 21.921], [7.68, 7.642, 22.637], [3.948, 2.633, 20.58], [1.005, 4.087, 20.557], [10.121, 9.583, 20.053], [6.726, 4.865, 24.827], [0.335, 6.333, 18.669], [0.446, 7.565, 23.107], [5.574, 9.906, 23.793], [4.512, 3.913, 18.534], [7.0, 8.44, 20.84], [7.488, 2.73, 22.893], [6.436, 6.076, 22.059], [6.067, 4.265, 19.903], [4.086, 7.557, 21.881], [2.066, 2.527, 22.728], [0.396, 4.936, 16.432], [2.818, 0.599, 22.556], [6.139, 7.934, 23.963], [0.117, 1.364, 16.408], [7.336, 8.539, 14.48], [5.453, 7.143, 19.215], [6.459, 0.319, 22.176], [4.7, 4.151, 22.83], [8.18, 1.639, 17.624], [3.587, 6.595, 24.355], [2.921, 4.091, 21.747], [4.707, 1.184, 15.353], [9.63, 6.572, 16.786], [8.622, 9.321, 23.254], [9.966, 0.855, 22.698], [8.532, 4.746, 20.282], [8.978, 2.451, 24.932], [8.022, 6.747, 18.339], [1.914, 5.69, 22.321], [4.534, 1.341, 23.38], [1.216, 8.259, 18.508], [6.448, 1.705, 20.106], [8.256, 0.98, 23.814], [3.125, 7.717, 18.152], [10.305, 9.29, 22.07], [8.38, 4.106, 24.028], [9.794, 8.629, 17.674], [1.563, 0.96, 20.829], [2.687, 4.375, 17.566], [2.537, 7.722, 23.111], [1.532, 9.654, 22.859], [3.066, 0.935, 19.37], [6.235, 4.65, 15.698], [8.581, 10.132, 14.291], [2.696, 5.09, 15.535], [9.549, 3.574, 18.093], [6.305, 6.742, 15.348], [8.771, 5.788, 13.458], [2.446, 9.762, 15.547], [5.095, 7.684, 16.964], [9.263, 3.006, 15.9], [2.445, 1.249, 16.208], [7.06, 2.545, 15.266], [5.813, 9.594, 13.443], [2.392, 6.156, 12.451], [3.487, 5.122, 19.995], [1.08, 7.512, 16.366], [1.819, 2.883, 14.852], [5.03, 3.189, 12.348], [9.292, 1.983, 20.198], [6.095, 0.998, 16.99], [5.899, 1.638, 13.511], [10.219, 0.877, 18.435], [3.395, 7.269, 15.347], [8.987, 7.375, 15.036], [4.431, 4.237, 14.874]]}, "structure_after_r2SCAN": {"cell_angstrom": [10.5, 10.5, 30.0], "elements": "Si O O Si Si Si Si O O Si Si O Si O O O O O O Si O O Si O O O O Si O Si O Si O O O O O O Si O O O Si O Si O Si Si O Si O Si Si O O Si O O O O O O O Si O Si O O O O O O O O O O Hf O O O O O O Hf Hf O Hf Hf Hf Hf O Hf O O Hf Hf Hf O O O O O O Hf Hf O O O O O O O Hf O O Hf O O O O O Hf O Hf O O O O O O O Hf O Hf O Hf Hf O O O Hf O Hf Hf O Ce O O Dy O Ce Ce Dy O O O O O O O O Ce Ce Ce O O O", "tags": "11100111110010101000110110011010100010101011100001110010100110110111010111121121121111111211121121112122112111212211122121112212122112112111221111111111111111111111111", "positions_angstrom": [[9.254, 0.581, 13.094], [3.09, 4.707, 10.412], [3.605, 8.529, 12.332], [3.596, 3.694, 6.407], [5.059, 10.08, 8.227], [6.191, 4.261, 11.878], [2.13, 8.292, 15.229], [10.028, 10.134, 12.037], [10.265, 4.135, 13.862], [2.169, 7.811, 12.352], [6.963, 6.134, 7.994], [6.933, 4.547, 8.285], [0.594, 9.882, 10.866], [4.485, 0.013, 5.017], [5.832, 5.76, 11.394], [4.47, 0.942, 7.531], [1.939, 0.307, 10.946], [0.477, 1.61, 7.674], [4.698, 9.013, 7.079], [1.615, 8.083, 6.866], [1.427, 8.098, 13.76], [10.279, 6.18, 9.076], [4.222, 6.594, 6.36], [8.495, 6.039, 11.158], [9.177, 3.939, 9.695], [10.227, 4.294, 7.016], [6.672, 10.283, 8.394], [5.021, 9.276, 12.094], [1.85, 3.442, 12.337], [5.058, 1.201, 6.014], [7.087, 4.434, 13.266], [3.952, 9.093, 5.615], [10.246, 10.325, 9.542], [4.401, 7.62, 5.079], [2.312, 8.982, 5.657], [0.42, 6.954, 6.794], [1.199, 8.355, 11.138], [8.428, 6.353, 7.292], [3.039, 3.57, 9.257], [5.656, 6.439, 7.102], [7.462, 7.49, 12.67], [4.059, 3.789, 7.955], [3.452, 0.626, 10.487], [3.43, 2.123, 9.888], [7.686, 3.471, 9.236], [4.502, 2.638, 5.563], [7.608, 0.792, 7.495], [0.862, 3.185, 7.491], [8.03, 2.126, 8.366], [6.848, 7.035, 11.082], [6.464, 9.351, 16.119], [9.675, 5.351, 10.299], [9.959, 5.845, 7.533], [2.048, 3.235, 6.391], [5.019, 5.482, 17.121], [10.395, 0.1, 7.928], [6.983, 6.984, 9.386], [1.39, 3.783, 8.918], [3.802, 5.15, 5.759], [4.04, 9.978, 9.476], [4.542, 0.363, 11.706], [8.996, 0.065, 7.066], [10.475, 1.633, 13.538], [1.97, 4.875, 11.571], [0.916, 9.347, 7.667], [0.876, 2.997, 13.564], [6.855, 3.403, 10.623], [5.876, 8.432, 11.028], [6.688, 1.162, 6.179], [0.397, 5.214, 11.333], [2.917, 7.122, 7.275], [8.38, 5.013, 15.791], [4.13, 10.51, 20.957], [4.109, 2.054, 17.816], [1.861, 7.936, 20.4], [6.92, 0.314, 24.928], [7.936, 3.131, 19.184], [7.534, 9.991, 18.723], [8.85, 6.091, 23.287], [6.423, 3.466, 17.524], [1.92, 10.248, 18.206], [10.114, 4.05, 22.546], [4.864, 10.235, 18.533], [6.124, 10.193, 20.147], [0.954, 4.336, 18.43], [1.565, 2.266, 18.473], [3.706, 7.096, 20.005], [7.061, 6.003, 20.063], [0.319, 2.417, 21.53], [5.447, 5.891, 23.797], [9.312, 7.42, 21.044], [5.718, 2.38, 21.926], [7.973, 1.416, 12.567], [3.76, 9.482, 23.755], [8.667, 8.486, 19.23], [10.5, 5.901, 21.884], [7.786, 7.669, 22.581], [4.049, 2.659, 20.52], [1.118, 4.094, 20.486], [10.209, 9.613, 19.997], [6.832, 4.892, 24.771], [0.437, 6.339, 18.618], [0.552, 7.592, 23.051], [5.68, 9.933, 23.737], [4.604, 3.921, 18.493], [7.103, 8.472, 20.789], [7.594, 2.757, 22.838], [6.554, 6.098, 21.998], [6.16, 4.278, 19.869], [4.2, 7.56, 21.824], [2.172, 2.554, 22.672], [0.508, 4.976, 16.363], [2.924, 0.626, 22.5], [6.245, 7.961, 23.907], [0.192, 1.387, 16.348], [7.419, 8.559, 14.44], [5.546, 7.173, 19.164], [6.565, 0.346, 22.12], [4.806, 4.178, 22.774], [8.282, 1.655, 17.565], [3.693, 6.622, 24.299], [3.027, 4.121, 21.699], [4.792, 1.178, 15.326], [9.71, 6.593, 16.739], [8.728, 9.348, 23.199], [10.072, 0.882, 22.642], [8.632, 4.765, 20.224], [9.084, 2.478, 24.877], [8.123, 6.762, 18.281], [2.02, 5.717, 22.265], [4.64, 1.368, 23.324], [1.309, 8.26, 18.468], [6.563, 1.723, 20.039], [8.362, 1.006, 23.758], [3.208, 7.724, 18.097], [10.416, 9.319, 22.023], [8.486, 4.133, 23.972], [9.888, 8.643, 17.638], [1.67, 0.982, 20.777], [2.778, 4.37, 17.513], [2.643, 7.75, 23.055], [1.638, 9.681, 22.803], [3.159, 0.94, 19.323], [6.3, 4.686, 15.674], [8.662, 10.164, 14.291], [2.745, 5.143, 15.512], [9.616, 3.639, 17.997], [6.379, 6.778, 15.312], [8.813, 5.774, 13.438], [2.502, 9.803, 15.499], [5.171, 7.733, 16.928], [9.302, 2.995, 15.835], [2.539, 1.299, 16.178], [7.115, 2.559, 15.234], [5.893, 9.641, 13.408], [2.433, 6.182, 12.419], [3.587, 5.145, 19.935], [1.159, 7.541, 16.311], [1.899, 2.928, 14.827], [5.047, 3.207, 12.343], [9.423, 2.023, 20.118], [6.178, 0.997, 16.96], [5.987, 1.663, 13.476], [10.295, 0.86, 18.37], [3.474, 7.318, 15.286], [9.055, 7.382, 14.988], [4.49, 4.246, 14.884]]}, "notes_on_the_results": {"known_limit": "Where our DFT code holds a lanthanide's 4f shell in the core, it uses pslibrary's PAW files with an added f projector. That projector was set by agreement with VASP, so a repeat in VASP isn't wholly independent. "}, "run_times": ["melt and quench of 2 cells with the learned potential PET-MAD, 64 runs (167 atoms): 2,269 to 6,037 s each on 4 vCPUs (AMD EPYC, Intel Xeon).", "r²SCAN relaxation in our DFT code, 127 runs (167 atoms): 453 to 4,989 s each on 16 vCPUs (AMD EPYC, Intel Xeon).", "HSE06 single point in our DFT code, 4 runs (167 atoms): 740 to 1,771 s each on 16 vCPUs (Intel Xeon).", "r²SCAN relaxation in our DFT code, with no result as it passed its time limit: 21,604 s on 16 vCPUs (Intel Xeon)."]}